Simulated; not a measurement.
{"formula": "Ga2Si2O7", "space_group": "P2_1/c", "property": "point defect", "of": {"defect": "Si on Ga's site"}, "method": {"name": "DD-RSH-CAM supercell at one k-point, with the atoms held where r²SCAN left them after a search in PBEsol, and corrected for its size", "program": "VASP 6.6.1, with our DFT code for the band gap and the permittivities, and pydefect 0.10.1 for the correction"}, "notes": ["Charges from +1 to −1 were calculated, in a supercell of 88 atoms whose images lie 9.9 Å apart. There, at one mean-value k-point, away from Γ, VASP relaxed twelve defect structures with PBEsol, and then, with r²SCAN, the best at each charge that the defect held. A relaxation stops, often at its first step in the second functional, once it is predicted to gain under 4 meV more in the first or 8 meV in the second, and that gain is counted. One that runs out of steps may have up to 50 meV left. The size correction (after Kumagai and Oba) uses a static permittivity of 6.6 to 10.4 by axis.", "Only the nearest neighbours are listed, so longer bonds may be left out.", "In our tests on nine oxides of Zn, Cd or main-group metals, DD-RSH-CAM's gap was always wider than the measured one, by 0.7 eV on average. So this gap may be too wide, and levels may lie nearer one edge or both than is given.", "The remaining notes are on the crystal's structure and ground state.", "The gap in r²SCAN is typically 20 to 30% too narrow, by our tests."], "caution": "The crystal's structure or ground state is in some doubt; see the notes after the results.", "values": {"host_band_gap_eV": 8.03, "stable_charges": [1, 0], "further_charges_may_be_stable": true, "transition_levels": [{"charges": "+1/0", "above_valence_band_eV": 6.9, "below_conduction_band_eV": 1.12}]}, "structure": {"cell": {"a": 4.74, "b": 9.414, "c": 5.525, "beta": 102.31}, "sites": [["Ga", "4e", 0.3486, 0.1823, 0.6462], ["Si", "4e", 0.152, 0.6014, 0.3321], ["O", "2a", 0, 0, 0], ["O", "4e", 0.1029, 0.2091, 0.3102], ["O", "4e", 0.2991, 0.5085, 0.1506], ["O", "4e", 0.4044, 0.7018, 0.502]], "relaxed_in": "r²SCAN", "starting_structure": "a calculated one from the Alexandria database"}, "ground_state": {"method": "r²SCAN", "program": "our DFT code", "energy_above_hull_meV_per_atom": 32, "magnetic_order": "none"}, "notes_on_the_results": {"notes": ["VASP then ran DD-RSH-CAM on three of the defect's structures and on the perfect cell, with the atoms held. Those are the states that were stable in r²SCAN or might become so, and the hybrid hasn't tested any other charge. The valence-band top is the perfect cell's highest level, moved by r²SCAN's step from its k-point to the true top, and the gap of 8.0 eV is DD-RSH-CAM's by our DFT code. DD-RSH-CAM's share of exact exchange falls from 100% at short range to 33% at long range, which is the inverse of the crystal's electronic permittivity, and is half way between at 0.3 Å.", "As the Fermi level rises through the gap, the defect's charge goes from +1 to 0. (+1/0) lies 6.90 eV above the valence-band top and 1.12 eV below the conduction-band bottom. No negative state was found to be stable in the gap (but no starting structure put a second electron into the first one's distortion).", "Counting from the valence-band top, the study from r²SCAN's energies, in HSE06's gap of 5.8 eV, has (+1/0) at 4.64 eV. That puts (+1/0) 1.19 eV below HSE06's conduction-band bottom. That study's energy at a charge of 0 isn't plain r²SCAN's, whose self-interaction tends to spread a carrier. The trapped electron's energy is taken from its orbital, as calculated in the same structure without that carrier.", "At a charge of +1, it has 5 O at 1.64 to 1.91 Å, where Ga had 5 O at 1.81 to 2.05 Å. At a charge of 0, with one unpaired electron and 59% of the atoms' spin on one Ga, it has 4 O at 1.63 to 1.72 Å, where Ga had 5 O at 1.81 to 2.05 Å (of which 1 O is now 2.29 Å away), and one Ga atom has moved 0.8 Å away from the defect's site.", "With self-interaction taken out, the study in r²SCAN traps an electron 1.19 eV from the conduction-band bottom, at a charge of 0. Methods can differ by half an eV or more on such a carrier, even on one structure.", "The remaining notes are on the crystal's structure and ground state.", "Learned potentials relaxed some other structures of this formula and put them higher, and DFT didn't calculate them, so one may still be lower."], "on_the_method": {"known_error": "This sort of defect wasn't checked systematically, but donors' levels deeper than 0.1 eV were 0.4 eV from measured ones on average, and anion vacancies' 0.2 eV."}}, "run_times": {"this_property": ["Our DFT code, r²SCAN DFPT permittivity and Born charges with their ground state (22 atoms, 40 k-points, further k-points of its own for the field's response): 37 s on 4 vCPUs (Intel Xeon 6975P-C).", "Our DFT code, RPA@r²SCAN dielectric matrix at one q-point with its ground state (22 atoms, 3 k-points, 1,005 empty bands, 150 eV screening cutoff): 20 s on 16 vCPUs (AMD EPYC).", "Our DFT code, DD-RSH-CAM single point (22 atoms, 24 k-points): 46 s on 16 vCPUs (AMD EPYC).", "Our DFT code, DD-RSH-CAM's screened stand-in single point with band energies (22 atoms, 24 k-points, bands at 3 k-points): 75 s on 16 vCPUs (AMD EPYC).", "Our DFT code, r²SCAN single point (22 atoms, 40 k-points): 8 s on 4 vCPUs (Intel Xeon 6975P-C).", "Our DFT code, HSE06 single point with band energies (22 atoms, 24 k-points, bands at 3 k-points): 76 s on 16 vCPUs (AMD EPYC).", "Our DFT code, r²SCAN single point with band energies (22 atoms, 90 k-points, bands at 4 k-points): 5 s on 16 vCPUs (AMD EPYC).", "Our DFT code, r²SCAN DFPT Γ-point phonons, permittivity and Born charges with their ground state (22 atoms, 40 k-points, further k-points of its own for the field's response): 28 s on 16 vCPUs (AMD EPYC).", "pydefect, finite-size charge corrections, 20 runs: 2 to 4 s each on 4 vCPUs, summing to 49 s.", "Its runs, timed or not, include those on the perfect crystal, and the semilocal search for the defect's structures."]}}